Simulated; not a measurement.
{"formula": "W2MnFe3", "space_group": "R-3m", "property": "altermagnetism and spin splitting", "method": {"name": "r²SCAN", "program": "dft", "known_error": "Its classing of a given order agreed with a second analysis for all 137 antiferromagnets in our tests, so it is as sure as the calculated order and structure."}, "notes": ["The values leave out spin–orbit coupling.", "The remaining notes are on the crystal's structure and ground state.", "r²SCAN puts the magnetic metals Cr, Fe and Co too low in energy beside many of their compounds, so one that has been made can seem unstable, most of all where that element is among its competing phases.", "r²SCAN can give a metal moments that are too large, or that the real one lacks, and can choose the wrong order."], "caution": "The crystal's structure or ground state is in some doubt; see the notes after the results.", "structure": {"cell": {"a": 4.733, "c": 11.915}, "sites": [["W", "6c", 0, 0, 0.3745], ["Mn", "3a", 0, 0, 0], ["Fe", "9d", 0.5, 0, 0.5]], "relaxed_in": "r²SCAN", "starting_structure": "a calculated one from the Alexandria database"}, "values": {"is_altermagnet": false, "largest_spin_moment_within_a_sphere_μB": 2.73}, "ground_state": {"method": "r²SCAN", "program": "dft", "energy_above_hull_meV_per_atom": 145, "magnetic_order": "antiferromagnetic"}, "notes_on_the_results": {"notes": ["In the calculated order, spins are parallel out to 2.37 Å, and opposed in half of the Fe–Mn pairs at 2.41 Å. The real crystal's pattern can be another.", "It isn't an altermagnet, since a translation takes one spin's atoms to the other's, which makes the two spins' bands the same at every k-point. None of the orders that were searched is one.", "The remaining notes are on the crystal's structure and ground state.", "Another structure of this formula, one from OQMD in space group P6_3/mmc, lies 8 meV per atom below the crystal.", "In its magnetic order, a distortion shifts atoms by up to 0.06 Å, which is averaged out in the structure that is given."]}}